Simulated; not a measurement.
{"formula": "Na4Ca2SiP4", "space_group": "Cc", "property": "orbital make-up of the electronic states", "method": {"name": "r²SCAN, with Löwdin's projections of the states", "program": "our DFT code", "known_error": "In our tests on 61 crystals, our DFT code and VASP agreed within 0.05 eV on a centre and 1 point on a share nine times in ten, but another choice of orbitals often changes a share by 10 to 60% of itself, and typically moves a centre by 0.1 eV, or by 0.3 for an early metal's d and 0.7 for a metal's p."}, "notes": ["Our DFT code projects the states on free atoms' orbitals, made orthogonal by Löwdin's method, and our own script averages over energy, so counts and shares are approximate.", "A shell's centre is the mean energy of the middle 80% of its filled states, over all its element's atoms, and its marks are the means around their 10% and 90% points. Its count includes its share of the bonds, so a formally empty shell has one too.", "Energies are from the valence-band top, and states are counted down to −17 eV. A shell may have gaps between its marks, so its centre is a mean and needn't be a level. Weight in a distant band can pull a mark far out, and the centre too.", "The shares of the highest filled and the lowest empty state are means over any states that are degenerate with them. Those within 0.3 eV can differ, since a flatter band nearby can outweigh that state.", "The empty d shell of Ca is projected on for the shares, and not for the counts.", "The d shell of Ca is wide enough to take in part of the neighbours' states, so its weight in the filled states can be too high.", "The remaining notes are on the crystal's structure and ground state.", "The gap in r²SCAN is typically 20 to 30% too narrow, by our tests."], "caution": "Some of these results are doubtful; see the notes after them.", "values": {"filled_shells": {"Si 3p": {"electrons_per_atom": 2.6, "centre_eV": null, "lower_mark_eV": null, "upper_mark_eV": -2.6}, "P 3p": {"electrons_per_atom": 4.6, "centre_eV": -1.48, "lower_mark_eV": -3.7, "upper_mark_eV": -0.3}}, "shares_within_0.3_eV_of_the_valence_band_top_percent": {"P 3p": 89, "Ca 3d": 6, "the rest": 4}, "shares_within_0.3_eV_of_the_conduction_band_bottom_percent": {"P 3p": 11, "Ca 3d": 8, "Si 3p": 5, "the rest": 76}, "shares_of_the_highest_filled_state_percent": {"P 3p": 93, "Ca 3d": 3, "the rest": 3}, "shares_of_the_lowest_empty_state_percent": {"Ca 3d": 7, "P 3p": 7, "Si 3p": 5, "the rest": 81}}, "structure": {"cell": {"a": 9.124, "b": 15.721, "c": 6.974, "beta": 92}, "sites": [["Na", "4a", 0, 0.0721, 0], ["Na", "4a", 0.0819, 0.4246, 0.5467], ["Na", "4a", 0.0821, 0.2346, 0.7079], ["Na", "4a", 0.2957, 0.3544, 0.0244], ["Ca", "4a", 0.0011, 0.2623, 0.2087], ["Ca", "4a", 0.2867, 0.025, 0.7038], ["Si", "4a", 0.2946, 0.1663, 0.3198], ["P", "4a", 0.0859, 0.0967, 0.408], ["P", "4a", 0.2872, 0.302, 0.423], ["P", "4a", 0.2936, 0.162, 0.9917], ["P", "4a", 0.494, 0.095, 0.4417]], "relaxed_in": "r²SCAN", "starting_structure": "a calculated one from the Materials Project"}, "ground_state": {"method": "r²SCAN", "program": "our DFT code", "energy_above_hull_meV_per_atom": 0, "magnetic_order": "none"}, "notes_on_the_results": {"notes": ["Part of Si 3p lies far down, among the s bands, which pull its lower mark down to −9.3 eV, and can pull its centre too, which comes out at −5.27 eV, so neither is given as a value.", "The rest of the states lies in shells that aren't named, such as most elements' outer s, or in no orbital, as between the atoms. At the conduction-band bottom it is so large that the named shells are a poor description. Most metals' empty p shells aren't projected on, so their neighbours' counts and shares take in part of that weight."]}, "run_times": {"this_property": ["Our DFT code, r²SCAN single point with density of states, 2 runs (22 atoms, 4×4×4 k-mesh, 392-point k-mesh for the density of states): 2.4 to 2.9 min each on 16 vCPUs (Intel Xeon).", "Of these, the runs added for the analysis of the shells (methods run: r²SCAN) used 46 vCPU-minutes.", "Of these, the runs added for the analysis of the band edges (methods run: r²SCAN) used 38 vCPU-minutes.", "A calculation may also rest on runs that weren't added for it."]}}